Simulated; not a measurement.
{"formula": "C30H35N3O4", "space_group": "P1", "property": "effective masses", "method": {"name": "r²SCAN+rVV10 without spin–orbit coupling or phonons, as the bare bands' conductivity masses, averaged over each edge's carriers at 300 K", "program": "The DFT code and BoltzTraP2 26.3.1"}, "notes": ["A carrier's mass is the harmonic mean over directions.", "The distance to the next band is the least at one k-point, among the states within 0.1 eV of the edge.", "A density-of-states mass gives the effective density of states at 300 K, and can lie under the conductivity mass where a band isn't parabolic.", "Values are capped at 50 mₑ. A heavier mass is only rough, and the interpolation's noise can make it far too light.", "Coordinates of k are in the reciprocal axes of the conventional cell.", "The remaining notes are on the crystal's structure and ground state.", "In a crystal of molecules, the gap in r²SCAN+rVV10 was typically 35 to 45% narrower than by G₀W₀ in our tests."], "values": {"electron_mass_mₑ": 7.4, "electron_masses_by_direction_mₑ": {"at 7° from a": 4.2, "at 9° from the normal to the ac plane": 7.8, "at 6° from c": 26}, "electron_density_of_states_mass_mₑ": 5.2, "effective_density_of_conduction_states_at_300_K_per_cm3": 3e+20, "conduction_bottom_at": "zone-boundary point k = (0, 0.5, −0.5)", "distance_to_the_next_conduction_band_eV": 0.25, "hole_mass_mₑ": 36, "hole_masses_by_direction_mₑ": {"at 5° from b": 17, "at 3° from a": 49, "at 3° from the normal to the ab plane": "over 50"}, "hole_density_of_states_mass_mₑ": 11, "effective_density_of_valence_states_at_300_K_per_cm3": 9e+20, "valence_top_at": "zone-boundary point k = (0.5, −0.5, 0)", "distance_to_the_next_valence_band_eV": 0.21}, "structure": {"cell": {"a": 7.16, "b": 9.387, "c": 9.357, "alpha": 103.71, "beta": 93.49, "gamma": 94.05}, "sites": [["C", "1a", 0, 0, 0], ["C", "1a", 0.003, 0.1302, 0.9297], ["C", "1a", 0.0949, 0.4909, 0.6982], ["C", "1a", 0.1347, 0.4552, 0.9485], ["C", "1a", 0.1551, 0.3647, 0.1861], ["C", "1a", 0.1756, 0.6198, 0.0333], ["C", "1a", 0.2225, 0.3477, 0.0317], ["C", "1a", 0.2784, 0.3019, 0.2852], ["C", "1a", 0.3663, 0.6565, 0.1175], ["C", "1a", 0.4001, 0.4476, 0.7942], ["C", "1a", 0.3952, 0.8587, 0.7145], ["C", "1a", 0.4344, 0.384, 0.0406], ["C", "1a", 0.441, 0.795, 0.201], ["C", "1a", 0.4598, 0.2795, 0.269], ["C", "1a", 0.4606, 0.7516, 0.6039], ["C", "1a", 0.4764, 0.5423, 0.1199], ["C", "1a", 0.5021, 0.3576, 0.8843], ["C", "1a", 0.5062, 0.9178, 0.8458], ["C", "1a", 0.5558, 0.3127, 0.1403], ["C", "1a", 0.5727, 0.2238, 0.3751], ["C", "1a", 0.6185, 0.8132, 0.2774], ["C", "1a", 0.6411, 0.1289, 0.5583], ["C", "1a", 0.638, 0.7043, 0.6249], ["C", "1a", 0.6467, 0.5569, 0.2007], ["C", "1a", 0.6849, 0.8721, 0.8678], ["C", "1a", 0.7274, 0.6948, 0.2774], ["C", "1a", 0.7488, 0.7649, 0.7552], ["C", "1a", 0.7657, 0.2265, 0.3924], ["C", "1a", 0.8036, 0.9303, 0.0109], ["C", "1a", 0.9864, 0.8439, 0.4199], ["H", "1a", -0.0181, 0.4302, 0.9368], ["H", "1a", 0.0114, 0.3143, 0.176], ["H", "1a", 0.086, 0.9184, 0.9383], ["H", "1a", 0.0706, 0.0375, 0.1114], ["H", "1a", 0.0666, 0.6483, 0.1099], ["H", "1a", 0.1303, 0.8295, 0.4539], ["H", "1a", 0.129, 0.4441, 0.5853], ["H", "1a", 0.132, 0.6103, 0.7215], ["H", "1a", 0.1422, 0.4809, 0.238], ["H", "1a", 0.1764, 0.2274, 0.6918], ["H", "1a", 0.1595, 0.6883, 0.9543], ["H", "1a", 0.2173, 0.2755, 0.3804], ["H", "1a", 0.2732, 0.1421, 0.5538], ["H", "1a", 0.2593, 0.8997, 0.6988], ["H", "1a", 0.3629, 0.8912, 0.2079], ["H", "1a", 0.3758, 0.7048, 0.5011], ["H", "1a", 0.433, 0.4152, 0.6788], ["H", "1a", 0.4462, 0.5656, 0.8342], ["H", "1a", 0.4518, 1, 0.9317], ["H", "1a", 0.4769, 0.2404, 0.8308], ["H", "1a", 0.618, 0.2161, 0.079], ["H", "1a", 0.631, 0.0747, 0.6477], ["H", "1a", 0.6534, 0.3886, 0.892], ["H", "1a", 0.6723, 0.9224, 0.3388], ["H", "1a", 0.6898, 0.6201, 0.5397], ["H", "1a", 0.7275, 1.009, 0.0864], ["H", "1a", 0.8191, 0.8391, 0.0639], ["H", "1a", 0.8742, 0.2708, 0.3367], ["H", "1a", 0.8869, 0.7279, 0.7708], ["H", "1a", 0.942, 0.1516, 0.547], ["H", "1a", 0.9125, 0.89, 0.5166], ["H", "1a", 0.9033, 0.2078, -0.0218], ["H", "1a", 0.9622, 0.0938, 0.811], ["H", "1a", 0.9437, 0.4701, 0.7037], ["H", "1a", 0.9877, 0.9189, 0.3463], ["O", "1a", 0.1594, 0.1387, 0.6085], ["O", "1a", 0.1896, 0.1988, 0.9477], ["O", "1a", 0.7174, 0.4245, 0.1959], ["O", "1a", 0.9024, 0.7016, 0.3455], ["N", "1a", 0.1963, 0.4202, 0.7976], ["N", "1a", 0.4968, 0.1617, 0.481], ["N", "1a", 0.8061, 0.1666, 0.5089]], "relaxed_in": "r²SCAN+rVV10", "starting_structure": "a measured one from the Crystallography Open Database"}, "ground_state": {"method": "r²SCAN+rVV10", "program": "dft", "energy_above_hull_meV_per_atom": 176, "magnetic_order": "none"}, "notes_on_the_results": {"notes": ["Holes, whose edge lies at the zone-boundary point k = (0.5, −0.5, 0): 17.3 mₑ at 5° from b, 49.0 at 3° from a and 210 at 3° from the normal to the ab plane, with a harmonic mean of 36.2. Their density-of-states mass, with all bands and valleys, is 10.9 mₑ. At the edge's own wavevector, the next band lies 0.34 eV lower. Among the states within 0.1 eV of the edge, that vertical distance falls to about 0.21 eV.", "The remaining notes are on the crystal's structure and ground state.", "Its volume ends 6% smaller than in the measured structure from which it began. The calculation leaves out thermal and zero-point expansion."], "on_the_method": {"known_error": "We have no test on crystals of molecules or on bands as narrow as its electrons' and holes', whose masses depend strongly on the functional, and whose real carriers often hop as small polarons."}}, "run_times": {"this_property": ["r²SCAN+rVV10 single point with band energies, 4 runs (72 atoms, 18 k-points): from 18 s (bands at 50 k-points) to 1.9 min (bands at 279 k-points) on 16 vCPUs, summing to 4.4 min.", "BoltzTraP2, band interpolation and Boltzmann transport (72 atoms, 5 bands, 289 irreducible k-points): 2 s on 4 vCPUs (AMD EPYC).", "Together these used 71 vCPU-minutes."]}}